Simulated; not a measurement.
{"material": "amorphous Ti₀.₈Be₀.₂O₁.₈ on 4H-SiC", "family": "amorphous insulators on GaN and silicon carbide", "design": {"channel": "4H-SiC", "host": "Ti", "guest": "Be", "share": 0.2, "nitrogen": 0}, "what": "one periodic stack of partly crystallised Ti₀.₈Be₀.₂O₁.₈ and 4H-SiC(0001), with two interfaces", "formula": "Be7Ti28C120H24O75Si120", "method": "Quenched from the melt with the learned potential PET-MAD, and partly relaxed in r²SCAN with the channel's inner planes held. The barriers use this stack's line-up, HSE06 edges for the channel, and dielectric-dependent PBE0 edges for the vibrating glass. The channel is two mirrored halves, whose backs are capped with hydrogen and face each other across a gap.", "check_against_measurements": {"summary": "Barriers for holes were compared with 18 photoemission values from three groups, mostly of simple oxides on GaN. A change of insulator within one group's values was 0.63 eV off, against 1.03 eV for predicting no change, but among the metal oxides alone it was hardly better than predicting no change. Barriers for electrons failed the same check (1.6 eV off, no better than no change), and oxynitrides, the interface's own dipole and the other properties are unchecked.", "properties": {"barrier for holes": {"bar": "missed, with an error in a change of 0.63 eV, where 0.5 was allowed and predicting no change gives 1.03", "least_change_taken_as_resolved": "0.65 eV"}}, "failed": {"barrier for electrons": "an error in a change of 1.63 eV, against a bar of 0.50 and 1.60 for predicting no change"}}, "known_limit": "Against 12 measured cases on GaN and SiC, ten of this method's conduction edges were within about 0.8 eV, as often high as low. MgO's was about 3 eV too low, and that of an oxide of Al and Ti 1.5 eV too high. So a change in the barrier for electrons between insulators was no better than predicting none.", "caveats": ["By our own rule, a cell is partly crystallised if its cations' strongest Bragg peak is over half a perfect crystal's. Glassy ones have 0.15 to 0.4 of it, and some lie between.", "The hybrid's gaps of these glasses can miss those of real films by about 2 eV either way. Silica's is 9.9 eV against a measured 8.9 (Afanas'ev and Stesmans, 2000), and MgO's barriers on GaN are 2.3 eV for holes and 0.1 for electrons, against a measured 1.2 and 2.8 (Supardan and colleagues, 2019)."], "quench_ps": 13.8, "partly_crystallised": true, "strongest_bragg_peak_of_the_cations": 0.544, "barriers_ev": {"electrons": -0.347, "holes": 2.001}, "r2scan_gap_at_one_k_point_ev": 1.814, "largest_force_left_ev_angstrom": 0.081, "structure_from_learned_potential": {"lattice_angstrom": [[9.228, 5.328, 0.0], [-9.228, 5.328, 0.0], [0.0, 0.0, 42.641]], "sites_fractional": [["Si", 0.0023, 0.5003, 0.6427], ["Si", 0.1669, 0.8309, 0.6431], ["Si", 0.9966, 0.9989, 0.6424], ["Si", 0.165, 0.3318, 0.6435], ["Si", 0.3355, 0.6673, 0.6427], ["Si", 0.3293, 0.1692, 0.6453], ["Si", 0.5025, 0.501, 0.6419], ["Si", 0.6673, 0.8312, 0.6419], ["Si", 0.5009, 0.9972, 0.6432], ["Si", 0.6625, 0.3255, 0.6436], ["Si", 0.833, 0.6663, 0.6421], ["Si", 0.8317, 0.1645, 0.6412], ["C", 0.168, 0.6656, 0.6276], ["C", 0.3338, 0.0019, 0.6301], ["C", 0.1644, 0.1658, 0.6283], ["C", 0.3329, 0.4986, 0.6287], ["C", 0.5007, 0.832, 0.6276], ["C", 0.4985, 0.3314, 0.6288], ["C", 0.6676, 0.6666, 0.6267], ["C", 0.8314, 0.9982, 0.6271], ["C", 0.6651, 0.1633, 0.6272], ["C", 0.8319, 0.4967, 0.6293], ["C", 0.0009, 0.8332, 0.6284], ["C", 0.9996, 0.3327, 0.628], ["Si", 0.1669, 0.6664, 0.5836], ["Si", 0.3335, 0.0008, 0.5847], ["Si", 0.1664, 0.1666, 0.584], ["Si", 0.333, 0.4997, 0.584], ["Si", 0.5001, 0.8332, 0.5836], ["Si", 0.4995, 0.3326, 0.5842], ["Si", 0.6668, 0.6668, 0.5832], ["Si", 0.8328, 0.9996, 0.5833], ["Si", 0.6661, 0.1659, 0.5834], ["Si", 0.8328, 0.4991, 0.5842], ["Si", 0.0003, 0.8335, 0.5839], ["Si", 0.0001, 0.3334, 0.5837], ["C", 0.1667, 0.5, 0.569], ["C", 0.3333, 0.8333, 0.569], ["C", 0.1667, 1.0, 0.569], ["C", 0.3333, 0.3333, 0.569], ["C", 0.5, 0.6667, 0.569], ["C", 0.5, 0.1667, 0.569], ["C", 0.6667, 0.5, 0.569], ["C", 0.8333, 0.8333, 0.569], ["C", 0.6667, 1.0, 0.569], ["C", 0.8333, 0.3333, 0.569], ["C", 0.0, 0.6667, 0.569], ["C", 0.0, 0.1667, 0.569], ["Si", 0.1667, 0.5, 0.5246], ["Si", 0.3333, 0.8333, 0.5246], ["Si", 0.1667, 1.0, 0.5246], ["Si", 0.3333, 0.3333, 0.5246], ["Si", 0.5, 0.6667, 0.5246], ["Si", 0.5, 0.1667, 0.5246], ["Si", 0.6667, 0.5, 0.5246], ["Si", 0.8333, 0.8333, 0.5246], ["Si", 0.6667, 1.0, 0.5246], ["Si", 0.8333, 0.3333, 0.5246], ["Si", 0.0, 0.6667, 0.5246], ["Si", 0.0, 0.1667, 0.5246], ["C", 0.1667, 0.6667, 0.5098], ["C", 0.3333, 0.0, 0.5098], ["C", 0.1667, 0.1667, 0.5098], ["C", 0.3333, 0.5, 0.5098], ["C", 0.5, 0.8333, 0.5098], ["C", 0.5, 0.3333, 0.5098], ["C", 0.6667, 0.6667, 0.5098], ["C", 0.8333, 0.0, 0.5098], ["C", 0.6667, 0.1667, 0.5098], ["C", 0.8333, 0.5, 0.5098], ["C", 0.0, 0.8333, 0.5098], ["C", 0.0, 0.3333, 0.5098], ["Si", 0.1667, 0.6667, 0.4655], ["Si", 0.3333, 0.0, 0.4655], ["Si", 0.1667, 0.1667, 0.4655], ["Si", 0.3333, 0.5, 0.4655], ["Si", 0.5, 0.8333, 0.4655], ["Si", 0.5, 0.3333, 0.4655], ["Si", 0.6667, 0.6667, 0.4655], ["Si", 0.8333, 0.0, 0.4655], ["Si", 0.6667, 0.1667, 0.4655], ["Si", 0.8333, 0.5, 0.4655], ["Si", 0.0, 0.8333, 0.4655], ["Si", 0.0, 0.3333, 0.4655], ["C", 1.0, 0.5, 0.4509], ["C", 0.1667, 0.8333, 0.4509], ["C", 0.0, 0.0, 0.4509], ["C", 0.1667, 0.3333, 0.4509], ["C", 0.3333, 0.6667, 0.4509], ["C", 0.3333, 0.1667, 0.4509], ["C", 0.5, 0.5, 0.4509], ["C", 0.6667, 0.8333, 0.4509], ["C", 0.5, 1.0, 0.4509], ["C", 0.6667, 0.3333, 0.4509], ["C", 0.8333, 0.6667, 0.4509], ["C", 0.8333, 0.1667, 0.4509], ["Si", 1.0, 0.5, 0.4065], ["Si", 0.1667, 0.8333, 0.4065], ["Si", 0.0, 0.0, 0.4065], ["Si", 0.1667, 0.3333, 0.4065], ["Si", 0.3333, 0.6667, 0.4065], ["Si", 0.3333, 0.1667, 0.4065], ["Si", 0.5, 0.5, 0.4065], ["Si", 0.6667, 0.8333, 0.4065], ["Si", 0.5, 1.0, 0.4065], ["Si", 0.6667, 0.3333, 0.4065], ["Si", 0.8333, 0.6667, 0.4065], ["Si", 0.8333, 0.1667, 0.4065], ["C", 0.1667, 0.6667, 0.3917], ["C", 0.3333, 0.0, 0.3917], ["C", 0.1667, 0.1667, 0.3917], ["C", 0.3333, 0.5, 0.3917], ["C", 0.5, 0.8333, 0.3917], ["C", 0.5, 0.3333, 0.3917], ["C", 0.6667, 0.6667, 0.3917], ["C", 0.8333, 0.0, 0.3917], ["C", 0.6667, 0.1667, 0.3917], ["C", 0.8333, 0.5, 0.3917], ["C", 0.0, 0.8333, 0.3917], ["C", 0.0, 0.3333, 0.3917], ["H", 0.1667, 0.6667, 0.3666], ["H", 0.3333, 0.0, 0.3666], ["H", 0.1667, 0.1667, 0.3666], ["H", 0.3333, 0.5, 0.3666], ["H", 0.5, 0.8333, 0.3666], ["H", 0.5, 0.3333, 0.3666], ["H", 0.6667, 0.6667, 0.3666], ["H", 0.8333, 0.0, 0.3666], ["H", 0.6667, 0.1667, 0.3666], ["H", 0.8333, 0.5, 0.3666], ["H", 0.0, 0.8333, 0.3666], ["H", 0.0, 0.3333, 0.3666], ["Si", 0.997, 0.5052, 1.0], ["Si", 0.1665, 0.8382, 0.9998], ["Si", 0.9989, 0.01, 0.999], ["Si", 0.1702, 0.3452, 0.9982], ["Si", 0.3329, 0.6724, 0.0001], ["Si", 0.3354, 0.1732, 0.0006], ["Si", 0.5016, 0.5024, 0.0004], ["Si", 0.6631, 0.8315, 0.9999], ["Si", 0.4974, 0.0029, 0.9994], ["Si", 0.6666, 0.3385, 0.0013], ["Si", 0.83, 0.6696, 0.9994], ["Si", 0.8296, 0.1688, 0.0007], ["C", 0.1651, 0.6701, 0.0147], ["C", 0.3324, 0.0038, 0.0148], ["C", 0.1679, 0.1749, 0.0139], ["C", 0.3359, 0.5066, 0.0144], ["C", 0.4993, 0.8375, 0.0146], ["C", 0.5009, 0.3374, 0.0159], ["C", 0.666, 0.6684, 0.0154], ["C", 0.8293, 0.0014, 0.0148], ["C", 0.664, 0.1693, 0.0147], ["C", 0.8325, 0.5049, 0.0155], ["C", 0.9988, 0.8389, 0.0129], ["C", 0.9992, 0.3372, 0.0138], ["Si", 0.1663, 0.6672, 0.0589], ["Si", 0.3332, 0.0005, 0.059], ["Si", 0.1668, 0.1684, 0.0584], ["Si", 0.3338, 0.501, 0.0588], ["Si", 0.5, 0.8341, 0.0589], ["Si", 0.5002, 0.3342, 0.0595], ["Si", 0.6666, 0.6668, 0.0592], ["Si", 0.8325, 0.9999, 0.0589], ["Si", 0.6659, 0.1667, 0.0591], ["Si", 0.8332, 0.501, 0.0592], ["Si", 0.9997, 0.8343, 0.0582], ["Si", 0.0002, 0.334, 0.0586], ["C", 0.1667, 0.5, 0.0737], ["C", 0.3333, 0.8333, 0.0737], ["C", 0.1667, 1.0, 0.0737], ["C", 0.3333, 0.3333, 0.0737], ["C", 0.5, 0.6667, 0.0737], ["C", 0.5, 0.1667, 0.0737], ["C", 0.6667, 0.5, 0.0737], ["C", 0.8333, 0.8333, 0.0737], ["C", 0.6667, 1.0, 0.0737], ["C", 0.8333, 0.3333, 0.0737], ["C", 0.0, 0.6667, 0.0737], ["C", 0.0, 0.1667, 0.0737], ["Si", 0.1667, 0.5, 0.1181], ["Si", 0.3333, 0.8333, 0.1181], ["Si", 0.1667, 1.0, 0.1181], ["Si", 0.3333, 0.3333, 0.1181], ["Si", 0.5, 0.6667, 0.1181], ["Si", 0.5, 0.1667, 0.1181], ["Si", 0.6667, 0.5, 0.1181], ["Si", 0.8333, 0.8333, 0.1181], ["Si", 0.6667, 1.0, 0.1181], ["Si", 0.8333, 0.3333, 0.1181], ["Si", 0.0, 0.6667, 0.1181], ["Si", 0.0, 0.1667, 0.1181], ["C", 0.1667, 0.6667, 0.1329], ["C", 0.3333, 0.0, 0.1329], ["C", 0.1667, 0.1667, 0.1329], ["C", 0.3333, 0.5, 0.1329], ["C", 0.5, 0.8333, 0.1329], ["C", 0.5, 0.3333, 0.1329], ["C", 0.6667, 0.6667, 0.1329], ["C", 0.8333, 0.0, 0.1329], ["C", 0.6667, 0.1667, 0.1329], ["C", 0.8333, 0.5, 0.1329], ["C", 0.0, 0.8333, 0.1329], ["C", 0.0, 0.3333, 0.1329], ["Si", 0.1667, 0.6667, 0.1772], ["Si", 0.3333, 0.0, 0.1772], ["Si", 0.1667, 0.1667, 0.1772], ["Si", 0.3333, 0.5, 0.1772], ["Si", 0.5, 0.8333, 0.1772], ["Si", 0.5, 0.3333, 0.1772], ["Si", 0.6667, 0.6667, 0.1772], ["Si", 0.8333, 0.0, 0.1772], ["Si", 0.6667, 0.1667, 0.1772], ["Si", 0.8333, 0.5, 0.1772], ["Si", 0.0, 0.8333, 0.1772], ["Si", 0.0, 0.3333, 0.1772], ["C", 1.0, 0.5, 0.1918], ["C", 0.1667, 0.8333, 0.1918], ["C", 0.0, 0.0, 0.1918], ["C", 0.1667, 0.3333, 0.1918], ["C", 0.3333, 0.6667, 0.1918], ["C", 0.3333, 0.1667, 0.1918], ["C", 0.5, 0.5, 0.1918], ["C", 0.6667, 0.8333, 0.1918], ["C", 0.5, 1.0, 0.1918], ["C", 0.6667, 0.3333, 0.1918], ["C", 0.8333, 0.6667, 0.1918], ["C", 0.8333, 0.1667, 0.1918], ["Si", 1.0, 0.5, 0.2362], ["Si", 0.1667, 0.8333, 0.2362], ["Si", 0.0, 0.0, 0.2362], ["Si", 0.1667, 0.3333, 0.2362], ["Si", 0.3333, 0.6667, 0.2362], ["Si", 0.3333, 0.1667, 0.2362], ["Si", 0.5, 0.5, 0.2362], ["Si", 0.6667, 0.8333, 0.2362], ["Si", 0.5, 1.0, 0.2362], ["Si", 0.6667, 0.3333, 0.2362], ["Si", 0.8333, 0.6667, 0.2362], ["Si", 0.8333, 0.1667, 0.2362], ["C", 0.1667, 0.6667, 0.251], ["C", 0.3333, 0.0, 0.251], ["C", 0.1667, 0.1667, 0.251], ["C", 0.3333, 0.5, 0.251], ["C", 0.5, 0.8333, 0.251], ["C", 0.5, 0.3333, 0.251], ["C", 0.6667, 0.6667, 0.251], ["C", 0.8333, 0.0, 0.251], ["C", 0.6667, 0.1667, 0.251], ["C", 0.8333, 0.5, 0.251], ["C", 0.0, 0.8333, 0.251], ["C", 0.0, 0.3333, 0.251], ["H", 0.1667, 0.6667, 0.2761], ["H", 0.3333, 0.0, 0.2761], ["H", 0.1667, 0.1667, 0.2761], ["H", 0.3333, 0.5, 0.2761], ["H", 0.5, 0.8333, 0.2761], ["H", 0.5, 0.3333, 0.2761], ["H", 0.6667, 0.6667, 0.2761], ["H", 0.8333, 0.0, 0.2761], ["H", 0.6667, 0.1667, 0.2761], ["H", 0.8333, 0.5, 0.2761], ["H", 0.0, 0.8333, 0.2761], ["H", 0.0, 0.3333, 0.2761], ["O", 0.0637, 0.7086, 0.7393], ["Ti", 0.6434, 0.1595, 0.7108], ["Ti", 0.6737, 0.1847, 0.9322], ["Ti", 0.4662, 0.0908, 0.8744], ["Ti", 0.9781, 0.3327, 0.7092], ["Be", 0.923, 0.1115, 0.946], ["O", 0.9919, 0.0359, 0.962], ["Be", 0.83, 0.7405, 0.83], ["O", 0.1813, 0.8443, 0.9613], ["O", 0.3547, 0.3825, 0.7385], ["O", 0.5225, 0.9786, 0.8544], ["Ti", 0.6259, 0.9883, 0.8193], ["Ti", 0.748, 0.4754, 0.8725], ["O", 0.8216, 0.1632, 0.9619], ["O", 0.3091, 0.2968, 0.9095], ["O", 0.8307, 0.1638, 0.68], ["O", 0.2207, 0.6057, 0.8469], ["O", 0.9372, 0.0567, 0.7805], ["O", 0.1547, 0.079, 0.7426], ["O", 0.3281, 0.6831, 0.9616], ["Ti", 0.3577, 0.6963, 0.815], ["O", 0.3553, 0.1929, 0.9629], ["O", 0.2072, 0.6658, 0.9104], ["O", 0.544, 0.6828, 0.7345], ["O", 0.8123, 0.1254, 0.8341], ["O", 0.1569, 0.3297, 0.6821], ["O", 0.6676, 0.991, 0.7255], ["O", 0.6542, 0.0422, 0.9081], ["O", 0.7983, 0.3518, 0.9114], ["O", 0.3134, 0.1852, 0.6833], ["Be", 0.9075, 0.8898, 0.8882], ["O", 0.1497, 0.6344, 0.7907], ["O", 0.672, 0.5026, 0.7326], ["Be", 0.7623, 0.9896, 0.9042], ["O", 0.5087, 0.4956, 0.9618], ["O", 0.0184, 0.5029, 0.6815], ["Be", 0.5478, 0.578, 0.8388], ["O", 0.077, 0.9987, 0.8944], ["O", 0.5204, 0.5167, 0.68], ["O", 0.923, 0.6167, 0.8988], ["O", 0.6665, 0.8756, 0.7901], ["O", 0.65, 0.5031, 0.9114], ["O", 0.5689, 0.5535, 0.7822], ["Ti", 0.2238, 0.236, 0.7149], ["O", 0.6471, 0.2907, 0.8545], ["Ti", 0.9944, 0.1739, 0.8131], ["Ti", 0.1362, 0.4674, 0.7779], ["O", 0.7066, 0.5967, 0.8462], ["O", 0.3387, 0.95, 0.9021], ["Ti", 0.7872, 0.3177, 0.8196], ["O", 0.7353, 0.4139, 0.7916], ["O", 0.1639, 0.8115, 0.6809], ["O", 0.8227, 0.6673, 0.6802], ["O", 0.7568, 0.8372, 0.904], ["O", 0.828, 0.8453, 0.7346], ["O", 0.8154, 0.2946, 0.7291], ["Ti", 0.5883, 0.4017, 0.7684], ["O", 0.2208, 0.9209, 0.7777], ["O", 0.4253, 0.8834, 0.7992], ["Ti", 0.316, 0.8433, 0.9358], ["O", 0.6504, 0.803, 0.962], ["O", 0.913, 0.8662, 0.8524], ["Ti", 0.1177, 0.2192, 0.8946], ["O", 0.9962, 0.18, 0.7256], ["Ti", 0.4956, 0.8188, 0.7109], ["Ti", 0.6704, 0.6334, 0.7052], ["Ti", 0.0479, 0.9637, 0.7739], ["Be", 0.432, 0.539, 0.7563], ["Ti", 0.4601, 0.3256, 0.9324], ["O", 0.4525, 0.6153, 0.9143], ["O", 0.4248, 0.418, 0.8395], ["Ti", 0.2575, 0.5256, 0.9274], ["O", 0.983, 0.5156, 0.9618], ["O", 0.4913, 0.9994, 0.9606], ["Ti", 0.421, 0.053, 0.7792], ["O", 0.5103, 0.7024, 0.8343], ["O", 0.1831, 0.3156, 0.7979], ["O", 0.1289, 0.7983, 0.8547], ["O", 0.3422, 0.576, 0.781], ["O", 0.9583, 0.3339, 0.7992], ["O", 0.6725, 0.3415, 0.9627], ["O", 0.1314, 0.3995, 0.899], ["Ti", 0.6288, 0.6725, 0.9302], ["O", 0.1807, 0.3788, 0.9604], ["O", 0.5133, 0.9898, 0.6817], ["Ti", 0.8456, 0.5194, 0.9359], ["Ti", 0.1232, 0.9661, 0.8552], ["O", 0.6709, 0.8266, 0.681], ["Ti", 0.0958, 0.6278, 0.8705], ["Ti", 0.1608, 0.6829, 0.71], ["O", 0.509, 0.1374, 0.7421], ["Ti", 0.3018, 0.2596, 0.8219], ["O", 0.9076, 0.484, 0.8486], ["O", 0.6472, 0.2902, 0.6811], ["O", 0.9766, 0.0004, 0.6804], ["O", 0.8656, 0.7735, 0.7937], ["O", 0.346, 0.6829, 0.6812], ["O", 0.3311, 0.1145, 0.8513], ["Be", 0.1568, 0.7566, 0.7695], ["O", 0.4199, 0.2286, 0.7905], ["O", 0.6212, 0.14, 0.8], ["O", 0.3438, 0.7951, 0.7328], ["O", 0.1171, 0.4794, 0.7355], ["Ti", 0.709, 0.7603, 0.7705], ["O", 0.523, 0.2089, 0.912], ["O", 0.9241, 0.1163, 0.9097], ["Ti", 0.8492, 0.0025, 0.7098], ["O", 0.1212, 0.0468, 0.8127], ["O", 0.8144, 0.6552, 0.9608], ["O", 0.1196, 0.2039, 0.8526]]}, "structure_after_r2scan": {"lattice_angstrom": [[9.228, 5.328, 0.0], [-9.228, 5.328, 0.0], [0.0, 0.0, 42.641]], "sites_fractional": [["Si", 0.0012, 0.4983, 0.6427], ["Si", 0.1654, 0.8293, 0.6429], ["Si", 0.9961, 0.9973, 0.6422], ["Si", 0.163, 0.3292, 0.6432], ["Si", 0.3341, 0.666, 0.6429], ["Si", 0.3284, 0.1669, 0.6446], ["Si", 0.5018, 0.4989, 0.6422], ["Si", 0.6661, 0.8291, 0.6417], ["Si", 0.4999, 0.9954, 0.6432], ["Si", 0.662, 0.3242, 0.6435], ["Si", 0.8316, 0.6639, 0.6422], ["Si", 0.8306, 0.1627, 0.6413], ["C", 0.1667, 0.6641, 0.6277], ["C", 0.3329, 0.9997, 0.63], ["C", 0.1635, 0.164, 0.628], ["C", 0.332, 0.4972, 0.6292], ["C", 0.4996, 0.8304, 0.6277], ["C", 0.4982, 0.3301, 0.6289], ["C", 0.6666, 0.6647, 0.6268], ["C", 0.8306, 0.9968, 0.6273], ["C", 0.6643, 0.1618, 0.6274], ["C", 0.8314, 0.4953, 0.6294], ["C", 0.9994, 0.8314, 0.6284], ["C", 0.9982, 0.331, 0.628], ["Si", 0.1667, 0.6661, 0.5836], ["Si", 0.3334, 0.0004, 0.5845], ["Si", 0.1662, 0.1662, 0.5838], ["Si", 0.3329, 0.4994, 0.5841], ["Si", 0.5, 0.8329, 0.5836], ["Si", 0.4995, 0.3324, 0.5842], ["Si", 0.6666, 0.6664, 0.5832], ["Si", 0.8326, 0.9993, 0.5833], ["Si", 0.666, 0.1656, 0.5835], ["Si", 0.8327, 0.4988, 0.5842], ["Si", 1.0, 0.8331, 0.5839], ["Si", 0.9997, 0.333, 0.5836], ["C", 0.1667, 0.5, 0.569], ["C", 0.3333, 0.8333, 0.569], ["C", 0.1667, 1.0, 0.569], ["C", 0.3333, 0.3333, 0.569], ["C", 0.5, 0.6667, 0.569], ["C", 0.5, 0.1667, 0.569], ["C", 0.6667, 0.5, 0.569], ["C", 0.8333, 0.8333, 0.569], ["C", 0.6667, 1.0, 0.569], ["C", 0.8333, 0.3333, 0.569], ["C", 0.0, 0.6667, 0.569], ["C", 0.0, 0.1667, 0.569], ["Si", 0.1667, 0.5, 0.5246], ["Si", 0.3333, 0.8333, 0.5246], ["Si", 0.1667, 1.0, 0.5246], ["Si", 0.3333, 0.3333, 0.5246], ["Si", 0.5, 0.6667, 0.5246], ["Si", 0.5, 0.1667, 0.5246], ["Si", 0.6667, 0.5, 0.5246], ["Si", 0.8333, 0.8333, 0.5246], ["Si", 0.6667, 1.0, 0.5246], ["Si", 0.8333, 0.3333, 0.5246], ["Si", 0.0, 0.6667, 0.5246], ["Si", 0.0, 0.1667, 0.5246], ["C", 0.1667, 0.6667, 0.5098], ["C", 0.3333, 0.0, 0.5098], ["C", 0.1667, 0.1667, 0.5098], ["C", 0.3333, 0.5, 0.5098], ["C", 0.5, 0.8333, 0.5098], ["C", 0.5, 0.3333, 0.5098], ["C", 0.6667, 0.6667, 0.5098], ["C", 0.8333, 0.0, 0.5098], ["C", 0.6667, 0.1667, 0.5098], ["C", 0.8333, 0.5, 0.5098], ["C", 0.0, 0.8333, 0.5098], ["C", 0.0, 0.3333, 0.5098], ["Si", 0.1667, 0.6667, 0.4655], ["Si", 0.3333, 0.0, 0.4655], ["Si", 0.1667, 0.1667, 0.4655], ["Si", 0.3333, 0.5, 0.4655], ["Si", 0.5, 0.8333, 0.4655], ["Si", 0.5, 0.3333, 0.4655], ["Si", 0.6667, 0.6667, 0.4655], ["Si", 0.8333, 0.0, 0.4655], ["Si", 0.6667, 0.1667, 0.4655], ["Si", 0.8333, 0.5, 0.4655], ["Si", 0.0, 0.8333, 0.4655], ["Si", 0.0, 0.3333, 0.4655], ["C", 1.0, 0.5, 0.4509], ["C", 0.1667, 0.8333, 0.4509], ["C", 0.0, 0.0, 0.4509], ["C", 0.1667, 0.3333, 0.4509], ["C", 0.3333, 0.6667, 0.4509], ["C", 0.3333, 0.1667, 0.4509], ["C", 0.5, 0.5, 0.4509], ["C", 0.6667, 0.8333, 0.4509], ["C", 0.5, 1.0, 0.4509], ["C", 0.6667, 0.3333, 0.4509], ["C", 0.8333, 0.6667, 0.4509], ["C", 0.8333, 0.1667, 0.4509], ["Si", 1.0, 0.5, 0.4065], ["Si", 0.1667, 0.8333, 0.4065], ["Si", 0.0, 0.0, 0.4065], ["Si", 0.1667, 0.3333, 0.4065], ["Si", 0.3333, 0.6667, 0.4065], ["Si", 0.3333, 0.1667, 0.4065], ["Si", 0.5, 0.5, 0.4065], ["Si", 0.6667, 0.8333, 0.4065], ["Si", 0.5, 1.0, 0.4065], ["Si", 0.6667, 0.3333, 0.4065], ["Si", 0.8333, 0.6667, 0.4065], ["Si", 0.8333, 0.1667, 0.4065], ["C", 0.1667, 0.6667, 0.3917], ["C", 0.3333, 0.0, 0.3917], ["C", 0.1667, 0.1667, 0.3917], ["C", 0.3333, 0.5, 0.3917], ["C", 0.5, 0.8333, 0.3917], ["C", 0.5, 0.3333, 0.3917], ["C", 0.6667, 0.6667, 0.3917], ["C", 0.8333, 0.0, 0.3917], ["C", 0.6667, 0.1667, 0.3917], ["C", 0.8333, 0.5, 0.3917], ["C", 0.0, 0.8333, 0.3917], ["C", 0.0, 0.3333, 0.3917], ["H", 0.1667, 0.6667, 0.3666], ["H", 0.3333, 0.0, 0.3666], ["H", 0.1667, 0.1667, 0.3666], ["H", 0.3333, 0.5, 0.3666], ["H", 0.5, 0.8333, 0.3666], ["H", 0.5, 0.3333, 0.3666], ["H", 0.6667, 0.6667, 0.3666], ["H", 0.8333, 0.0, 0.3666], ["H", 0.6667, 0.1667, 0.3666], ["H", 0.8333, 0.5, 0.3666], ["H", 0.0, 0.8333, 0.3666], ["H", 0.0, 0.3333, 0.3666], ["Si", 0.999, 0.5038, 0.0003], ["Si", 0.1686, 0.8364, 0.9998], ["Si", 0.0013, 0.0079, 0.999], ["Si", 0.1719, 0.3428, 0.9981], ["Si", 0.3348, 0.6704, 0.0004], ["Si", 0.3373, 0.171, 0.0007], ["Si", 0.5036, 0.5, 0.0004], ["Si", 0.6654, 0.8298, 0.9999], ["Si", 0.4993, 0.0003, 0.9996], ["Si", 0.6682, 0.3362, 0.0012], ["Si", 0.8316, 0.6678, 0.9993], ["Si", 0.8325, 0.1669, 0.0009], ["C", 0.1671, 0.6688, 0.0147], ["C", 0.3341, 0.0019, 0.0147], ["C", 0.17, 0.1731, 0.0137], ["C", 0.3376, 0.5046, 0.0142], ["C", 0.5014, 0.8356, 0.0145], ["C", 0.5025, 0.3354, 0.0159], ["C", 0.6675, 0.6667, 0.0153], ["C", 0.8313, 0.9995, 0.0147], ["C", 0.6661, 0.1675, 0.0144], ["C", 0.8337, 0.5031, 0.0153], ["C", 0.0006, 0.837, 0.0126], ["C", 0.0012, 0.3359, 0.0137], ["Si", 0.1666, 0.6669, 0.059], ["Si", 0.3334, 0.0001, 0.0589], ["Si", 0.1673, 0.1682, 0.0584], ["Si", 0.3341, 0.5006, 0.0587], ["Si", 0.5004, 0.8337, 0.0589], ["Si", 0.5005, 0.3339, 0.0595], ["Si", 0.6668, 0.6664, 0.0591], ["Si", 0.8326, 0.9994, 0.0589], ["Si", 0.6661, 0.1663, 0.059], ["Si", 0.8332, 0.5007, 0.0592], ["Si", 0.9999, 0.8339, 0.0582], ["Si", 0.0005, 0.3337, 0.0586], ["C", 0.1667, 0.5, 0.0737], ["C", 0.3333, 0.8333, 0.0737], ["C", 0.1667, 1.0, 0.0737], ["C", 0.3333, 0.3333, 0.0737], ["C", 0.5, 0.6667, 0.0737], ["C", 0.5, 0.1667, 0.0737], ["C", 0.6667, 0.5, 0.0737], ["C", 0.8333, 0.8333, 0.0737], ["C", 0.6667, 1.0, 0.0737], ["C", 0.8333, 0.3333, 0.0737], ["C", 0.0, 0.6667, 0.0737], ["C", 0.0, 0.1667, 0.0737], ["Si", 0.1667, 0.5, 0.1181], ["Si", 0.3333, 0.8333, 0.1181], ["Si", 0.1667, 1.0, 0.1181], ["Si", 0.3333, 0.3333, 0.1181], ["Si", 0.5, 0.6667, 0.1181], ["Si", 0.5, 0.1667, 0.1181], ["Si", 0.6667, 0.5, 0.1181], ["Si", 0.8333, 0.8333, 0.1181], ["Si", 0.6667, 1.0, 0.1181], ["Si", 0.8333, 0.3333, 0.1181], ["Si", 0.0, 0.6667, 0.1181], ["Si", 0.0, 0.1667, 0.1181], ["C", 0.1667, 0.6667, 0.1329], ["C", 0.3333, 0.0, 0.1329], ["C", 0.1667, 0.1667, 0.1329], ["C", 0.3333, 0.5, 0.1329], ["C", 0.5, 0.8333, 0.1329], ["C", 0.5, 0.3333, 0.1329], ["C", 0.6667, 0.6667, 0.1329], ["C", 0.8333, 0.0, 0.1329], ["C", 0.6667, 0.1667, 0.1329], ["C", 0.8333, 0.5, 0.1329], ["C", 0.0, 0.8333, 0.1329], ["C", 0.0, 0.3333, 0.1329], ["Si", 0.1667, 0.6667, 0.1772], ["Si", 0.3333, 0.0, 0.1772], ["Si", 0.1667, 0.1667, 0.1772], ["Si", 0.3333, 0.5, 0.1772], ["Si", 0.5, 0.8333, 0.1772], ["Si", 0.5, 0.3333, 0.1772], ["Si", 0.6667, 0.6667, 0.1772], ["Si", 0.8333, 0.0, 0.1772], ["Si", 0.6667, 0.1667, 0.1772], ["Si", 0.8333, 0.5, 0.1772], ["Si", 0.0, 0.8333, 0.1772], ["Si", 0.0, 0.3333, 0.1772], ["C", 1.0, 0.5, 0.1918], ["C", 0.1667, 0.8333, 0.1918], ["C", 0.0, 0.0, 0.1918], ["C", 0.1667, 0.3333, 0.1918], ["C", 0.3333, 0.6667, 0.1918], ["C", 0.3333, 0.1667, 0.1918], ["C", 0.5, 0.5, 0.1918], ["C", 0.6667, 0.8333, 0.1918], ["C", 0.5, 1.0, 0.1918], ["C", 0.6667, 0.3333, 0.1918], ["C", 0.8333, 0.6667, 0.1918], ["C", 0.8333, 0.1667, 0.1918], ["Si", 1.0, 0.5, 0.2362], ["Si", 0.1667, 0.8333, 0.2362], ["Si", 0.0, 0.0, 0.2362], ["Si", 0.1667, 0.3333, 0.2362], ["Si", 0.3333, 0.6667, 0.2362], ["Si", 0.3333, 0.1667, 0.2362], ["Si", 0.5, 0.5, 0.2362], ["Si", 0.6667, 0.8333, 0.2362], ["Si", 0.5, 1.0, 0.2362], ["Si", 0.6667, 0.3333, 0.2362], ["Si", 0.8333, 0.6667, 0.2362], ["Si", 0.8333, 0.1667, 0.2362], ["C", 0.1667, 0.6667, 0.251], ["C", 0.3333, 0.0, 0.251], ["C", 0.1667, 0.1667, 0.251], ["C", 0.3333, 0.5, 0.251], ["C", 0.5, 0.8333, 0.251], ["C", 0.5, 0.3333, 0.251], ["C", 0.6667, 0.6667, 0.251], ["C", 0.8333, 0.0, 0.251], ["C", 0.6667, 0.1667, 0.251], ["C", 0.8333, 0.5, 0.251], ["C", 0.0, 0.8333, 0.251], ["C", 0.0, 0.3333, 0.251], ["H", 0.1667, 0.6667, 0.2761], ["H", 0.3333, 0.0, 0.2761], ["H", 0.1667, 0.1667, 0.2761], ["H", 0.3333, 0.5, 0.2761], ["H", 0.5, 0.8333, 0.2761], ["H", 0.5, 0.3333, 0.2761], ["H", 0.6667, 0.6667, 0.2761], ["H", 0.8333, 0.0, 0.2761], ["H", 0.6667, 0.1667, 0.2761], ["H", 0.8333, 0.5, 0.2761], ["H", 0.0, 0.8333, 0.2761], ["H", 0.0, 0.3333, 0.2761], ["O", 0.0757, 0.7147, 0.74], ["Ti", 0.6511, 0.1586, 0.7097], ["Ti", 0.6853, 0.1816, 0.9324], ["Ti", 0.4848, 0.0824, 0.875], ["Ti", 0.9842, 0.3297, 0.7096], ["Be", 0.9337, 0.1138, 0.946], ["O", 0.9968, 0.0333, 0.962], ["Be", 0.8586, 0.7384, 0.8295], ["O", 0.1856, 0.8408, 0.961], ["O", 0.3299, 0.3742, 0.7354], ["O", 0.5362, 0.9673, 0.8535], ["Ti", 0.6427, 0.9768, 0.8194], ["Ti", 0.7627, 0.4725, 0.8727], ["O", 0.8281, 0.1612, 0.9618], ["O", 0.3239, 0.2911, 0.9094], ["O", 0.828, 0.1599, 0.6804], ["O", 0.2363, 0.6012, 0.8457], ["O", 0.9616, 0.0474, 0.7809], ["O", 0.158, 0.0626, 0.7408], ["O", 0.333, 0.6811, 0.9617], ["Ti", 0.3757, 0.6911, 0.8142], ["O", 0.3611, 0.188, 0.9629], ["O", 0.2174, 0.6597, 0.9103], ["O", 0.5318, 0.6743, 0.7328], ["O", 0.8307, 0.1176, 0.8338], ["O", 0.1469, 0.3202, 0.6816], ["O", 0.6681, 0.9842, 0.7256], ["O", 0.6661, 0.0403, 0.9073], ["O", 0.8115, 0.348, 0.9123], ["O", 0.3119, 0.1802, 0.6825], ["Be", 0.9219, 0.8842, 0.8877], ["O", 0.1727, 0.6367, 0.7887], ["O", 0.6735, 0.5195, 0.7381], ["Be", 0.7769, 0.9883, 0.9038], ["O", 0.515, 0.491, 0.9617], ["O", 0.0173, 0.4991, 0.6817], ["Be", 0.5743, 0.5748, 0.8316], ["O", 0.0904, 0.9916, 0.8952], ["O", 0.5215, 0.5135, 0.6804], ["O", 0.9348, 0.6122, 0.8986], ["O", 0.693, 0.8699, 0.7899], ["O", 0.663, 0.498, 0.9111], ["O", 0.6083, 0.5644, 0.7926], ["Ti", 0.2107, 0.2173, 0.7134], ["O", 0.6657, 0.2836, 0.8552], ["Ti", 0.016, 0.1638, 0.8133], ["Ti", 0.1479, 0.4644, 0.7783], ["O", 0.7351, 0.5953, 0.8456], ["O", 0.3512, 0.9413, 0.9013], ["Ti", 0.8091, 0.306, 0.8221], ["O", 0.7665, 0.4127, 0.7936], ["O", 0.1609, 0.8108, 0.6809], ["O", 0.8201, 0.6617, 0.6804], ["O", 0.7723, 0.8363, 0.9038], ["O", 0.8173, 0.8287, 0.732], ["O", 0.82, 0.2915, 0.7293], ["Ti", 0.619, 0.4137, 0.7748], ["O", 0.2498, 0.9244, 0.7778], ["O", 0.4509, 0.879, 0.7969], ["Ti", 0.3227, 0.84, 0.9368], ["O", 0.6554, 0.8013, 0.9618], ["O", 0.9329, 0.8663, 0.8518], ["Ti", 0.1337, 0.2169, 0.8953], ["O", 0.9945, 0.1703, 0.7262], ["Ti", 0.493, 0.8155, 0.7115], ["Ti", 0.6708, 0.6338, 0.7055], ["Ti", 0.0764, 0.9542, 0.775], ["Be", 0.4063, 0.5313, 0.7483], ["Ti", 0.4732, 0.3203, 0.9334], ["O", 0.4647, 0.6132, 0.9152], ["O", 0.4474, 0.4175, 0.8401], ["Ti", 0.2699, 0.5234, 0.9276], ["O", 0.9878, 0.5154, 0.962], ["O", 0.4939, 0.9934, 0.9606], ["Ti", 0.4492, 0.0574, 0.7803], ["O", 0.5286, 0.7004, 0.8331], ["O", 0.2024, 0.3092, 0.799], ["O", 0.1414, 0.7898, 0.8548], ["O", 0.3569, 0.5652, 0.7805], ["O", 0.979, 0.3274, 0.8002], ["O", 0.6744, 0.3381, 0.9623], ["O", 0.1512, 0.3983, 0.8977], ["Ti", 0.6424, 0.6728, 0.9309], ["O", 0.1846, 0.3741, 0.9599], ["O", 0.5138, 0.9873, 0.6818], ["Ti", 0.8526, 0.5181, 0.9358], ["Ti", 0.1435, 0.961, 0.8566], ["O", 0.6691, 0.8228, 0.6809], ["Ti", 0.1113, 0.6189, 0.8705], ["Ti", 0.1561, 0.6792, 0.7088], ["O", 0.5194, 0.1254, 0.7421], ["Ti", 0.322, 0.2584, 0.8234], ["O", 0.926, 0.4713, 0.8503], ["O", 0.6492, 0.2907, 0.6814], ["O", 0.9786, 0.9992, 0.6804], ["O", 0.8948, 0.7729, 0.7929], ["O", 0.3419, 0.6829, 0.6816], ["O", 0.3509, 0.1094, 0.852], ["Be", 0.2071, 0.7671, 0.7646], ["O", 0.4495, 0.2386, 0.791], ["O", 0.6418, 0.1356, 0.8009], ["O", 0.3376, 0.7866, 0.7348], ["O", 0.1203, 0.4758, 0.7358], ["Ti", 0.7297, 0.7491, 0.7714], ["O", 0.534, 0.2025, 0.9122], ["O", 0.9373, 0.1172, 0.9097], ["Ti", 0.8467, 0.9942, 0.7099], ["O", 0.1469, 0.0439, 0.8134], ["O", 0.8156, 0.6531, 0.9604], ["O", 0.1393, 0.1979, 0.8534]]}, "definitions": "The barrier for holes is the channel's valence edge less the insulator's, and that for electrons is the insulator's conduction edge less the channel's. By our own rule, the glass's valence edge passes over one filled level for every 20 anions, which in oxides usually puts it 0.2 to 0.7 eV under the highest, and with nitrogen can put it further. Its conduction edge passes over up to as many empty levels that are spread over fewer than ten atoms.", "run_times": ["r²SCAN and HSE06 on the channel's crystal (8 atoms): 8 s on 16 vCPUs (Intel Xeon).", "melt, quench and vibrations of the glass with PET-MAD, 6 runs (112 atoms): 3,502 to 3,728 s each on 4 vCPUs (AMD EPYC).", "r²SCAN relaxation of the glass in the DFT code, 6 runs (112 atoms): 191 to 747 s each on 16 vCPUs (AMD EPYC).", "levels of the glass in the DFT code, once with HSE06 and twice with dielectric-dependent PBE0, 6 runs (112 atoms): 295 to 376 s each on 16 vCPUs (AMD EPYC).", "melt and quench of the insulator on the channel with PET-MAD, 10 runs (278 atoms): 843 to 2,107 s each on 16 vCPUs (AMD EPYC, Intel Xeon).", "r²SCAN relaxation of the stack in the DFT code, 10 runs (374 atoms): 206 to 611 s each on 16 vCPUs (AMD EPYC, Intel Xeon)."]}